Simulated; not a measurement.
{"formula": "BiCdS2Br", "space_group": "C2/m", "property": "electric field gradients and quadrupole couplings", "method": {"name": "r²SCAN", "program": "dft", "known_error": "In our tests on 74 crystals, 83 quadrupole couplings of various elements lay typically 10% from the measured ones, and within 25% four times in five, though small ones can be far off."}, "notes": ["The gradients are for atoms at rest. Vzz is the tensor's principal value of largest size. A coupling is the size of eQVzz/h, for the isotope's tabulated quadrupole moment Q (Stone, IAEA, INDC(NDS)-0833, 2021, and for Bi arXiv:2503.19488). A site's number counts its element's sites in the structure's order. The gradients are calculated with harder PAW data than usual, which can change the gradients at elements other than Bi by about a tenth.", "Spin–orbit coupling is left out, which can move the gradients at and beside Bi. In our tests it moved some heavy elements' by next to nothing, and Bi's in Bi₂Se₃ by over half.", "The remaining notes are on the crystal's structure and ground state.", "Without spin–orbit coupling, the gap in r²SCAN of a compound of Pb, Bi or Po can be far wider than the real one, as it is in PbTe and Bi₂Te₃.", "With spin–orbit coupling a gap in r²SCAN is usually too narrow, so it needn't be nearer the real one than the gap without."], "values": {"sites": {"Bi": {"Vzz_1e21_V_per_m2": -34.0, "asymmetry": 0.16, "Vzz_axis": "at 19° to its shortest bond (to S)", "isotope": "209Bi", "quadrupole_coupling_size_MHz": 347, "highest_NQR_line_MHz": 57.7}, "Cd1": {"Vzz_1e21_V_per_m2": -9.02, "asymmetry": 0.17}, "Cd2": {"Vzz_1e21_V_per_m2": -3.96, "asymmetry": 0.26}, "S1": {"Vzz_1e21_V_per_m2": -3.75, "asymmetry": 0.2, "isotope": "33S", "quadrupole_coupling_size_MHz": 6.3, "highest_NQR_line_MHz": 3.17}, "S2": {"Vzz_1e21_V_per_m2": 6.47, "asymmetry": 0.04, "isotope": "33S", "quadrupole_coupling_size_MHz": 10.9, "highest_NQR_line_MHz": 5.43}, "Br": {"Vzz_1e21_V_per_m2": -14.4, "asymmetry": 0.08, "isotope": "79Br", "quadrupole_coupling_size_MHz": 108, "highest_NQR_line_MHz": 53.9}}}, "structure": {"cell": {"a": 13.073, "b": 4.03, "c": 9.656, "beta": 91.58}, "sites": [["Bi", "4i", 0.283, 0, 0.1941], ["Cd", "2a", 0, 0, 0], ["Cd", "2c", 0, 0, 0.5], ["S", "4i", 0.0812, 0, 0.7564], ["S", "4i", 0.3563, 0, 0.9464], ["Br", "4i", 0.3625, 0, 0.57]], "relaxed_in": "r²SCAN", "starting_structure": "a measured one from the Crystallography Open Database"}, "ground_state": {"method": "r²SCAN", "program": "dft", "energy_above_hull_meV_per_atom": 0, "magnetic_order": "none"}, "notes_on_the_results": {"notes": ["By Löwdin's projections, Bi's p orbital along the axis of Vzz holds 0.78 electrons, and the two across it 0.70 each on average. These counts move charge from anions to cations, so they compare only between sites with like neighbours, and to about 0.03 electron. In our tests an imbalance of under 0.2 electron followed the gradient poorly."]}, "run_times": {"this_property": ["r²SCAN single point with electric field gradients (10 atoms, 162 k-points, 800 eV cutoff): 40 s on 4 vCPUs (AMD EPYC).", "r²SCAN single point (10 atoms, 162 k-points): 24 s on 4 vCPUs (AMD EPYC).", "Together these used 4.3 vCPU-minutes."]}}